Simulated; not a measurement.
{"subject": "A step of wet etching: the Si–C bond of Si(OH)₂F–CH₃, attacked in water by NH₂O⁻, with 3 further water molecules", "context": "The cluster is a free molecule that stands for one site of a low-k organosilicate, with no lattice to hold it. The etchant is met in alkalis with hydroxylamine. Clusters and etchants are crossed systematically, so this needn't be a workable etch, and one step's rate isn't a film's etch rate.", "cluster_smiles": "O[Si:1](O)(F)[CH3:2]", "etchant_smiles": "[O-:3]N", "numbered_atoms": "1 is the centre, 2 leaves it, and 3 or an atom like it attacks. Protons on N, O, S and halogens are free to move, so the names are of the starting forms.", "total_charge": -1, "method": {"search": "A learned potential (OrbMol-v2), with a correction for the solvent that we fitted to DFT, searched at random for the complexes, intermediates and saddles, with protons passing directly or by way of the other molecules. It kept only paths on which the named etchant breaks the named bond, though a water may bind the centre too, and which leave the cluster's other bonds whole. So an attack by another of the molecules, on another bond or on a capping group may be faster. Most of that search ran on a quicker network that we taught to copy the potential, which then refined the lowest. All structures are closed shells, so no path by way of radicals, or of the solid's own electrons and holes, was searched.", "structures_and_vibrations": "B3LYP-D4 in PySCF, in a C-PCM continuum of water with SMD's radii (but at least 2 Å for metals), then converged the lowest candidates, followed each saddle downhill to both its ends by relaxations in short steps, and gave the vibrations, by differences of its forces. Its basis is def2-SVP on H to F, and def2-TZVP on heavier atoms without the main groups' f functions, with diffuse functions on N, chalcogens and halogens. Every structure, vibration and energy here is from DFT or beyond. ", "energies": "Final energies are single points by PySCF, in the def2-TZVPD basis with density fitting, in SMD's continuum of water at 25 °C, with SMD18's radii for Br and I and at least 2 Å for each metal. Elements past Kr have def2's scalar-relativistic core potentials, and there is no other relativity, no spin–orbit coupling and no counterpoise correction. The second continuum is C-PCM, with 1.2 times the van der Waals radii (1.32 Å for H, and at least 2.4 Å for metals) and no surface tensions. The values in a vacuum are on the same structures. There most ions with two or more negative charges don't bind their last electrons, which only the basis holds in. CCSD(T) is a composite estimate of its basis limit in a vacuum, with ωB97M-V's solvation energy added: Hartree–Fock in quadruple zeta, MP2's correlation extrapolated from triple and quadruple zeta (both by PySCF), and Psi4's DLPNO-CCSD(T) less its local MP2 in triple zeta, with its normal cut-offs, but for a tight one on pairs and looser ones on triples. The bases are jun-cc-pV(n+d)Z for H, B to F and Al to Cl, cc-pwCVnZ for the d block, and aug-cc-pwCVnZ less its highest diffuse shell for the heavier p block, with core potentials from Cu on. The d block's outer cores and the heavier p block's d shells are correlated, and other cores are frozen. On 14 small reactions of ours, the local approximation was 0.014 eV (0.6% of their mean size) from canonical CCSD(T) on average, and at most 0.04 eV (3%), and bound every complex a little too weakly.", "charges_and_bond_orders": "Charges, Wiberg's bond orders (both in intrinsic atomic orbitals) and frontier levels are ωB97M-V's in SMD. Atoms are numbered by their lines in that point's own structure, and angles are in degrees.", "free_energies": "A free energy adds to each method's energy the zero-point and thermal terms of a rigid rotor and harmonic oscillator, with Grimme's free-rotor entropy for soft modes, at 1 mol/L. Each state is the lowest arrangement that was found for it, with no symmetry number or entropy of conformers, so values are for one bond. Changes of conformer and of hydrogen bonds, the moves of protons away from an intermediate's centre or within the reactants' and products' complexes, and a metal's uptake of water are all taken to be fast.", "barriers_and_rates": "The barrier is the largest rise in free energy along the path, from the separate reactants, their complex, or any intermediate that is reached before that rise's top. B3LYP-D4, with estimated thermal terms, judges which minima off the path are so reached. But where such a minimum seemed deep enough to raise the barrier, and its way in lay within about 30 kJ/mol of that top, ωB97M-V at 25 °C settles it for all methods. Every method's barrier is along the path that is lowest by ωB97M-V, which needn't be its own lowest. Rates are Eyring's, with no tunnelling or recrossing. The continuum is that of pure water at 25 °C at every temperature, which is a rough stand-in for a hot or concentrated bath, and its own entropy is counted in the energy. Bringing molecules together costs a gas's entropy here, so a barrier from the separate reactants probably grows too fast with temperature, by roughly 15 kJ/mol in 100 K, and these rates give no reliable activation energy."}, "known_errors": "These calculations missed their check against measurements, in every method. On 31 measured rates of molecules in water, ωB97M-V's barriers are 13 kJ/mol (17%) off on average, which is over a hundredfold in rate. It orders 49 of 53 clearly different pairs of molecules' rates rightly, but its differences are about as far off as the measured ones are large. Against 19 etch rates of Si, Ge and their compounds, each taken as one site's barrier, it's 27 kJ/mol (30%) off, and orders only 16 of 21 clear pairs rightly, so it doesn't predict selectivities. Its 22 activation energies are 30 kJ/mol (51%) too low on average. No molecule tested an oxidation, fluoride's attack on Si, or any bond of Si or Ge but Si–O, and nothing tested HfO₂, ZrO₂, a low-k film or any III–V compound but AlN. In our own tests, three new searches in place of the one, with an earlier and less thorough way of following them up, moved 102 barriers by 4 kJ/mol (6%) on average, 13 of them by over 10, and by at most 26. Converging and vibrating the structures again in a triple-zeta basis on every atom moved 21 smaller cases' barriers by 1.2 kJ/mol (1.4%) on average, and by at most 4. The forces leave out the grid's response. Adding it, on a finer grid, moved 34 structures' free energies by 0.3 kJ/mol on average (0.4% of a typical barrier), and by at most 3.", "separate_reactants": {"about": "The zero of every level is the cluster alone at 1 mol/L, and the etchant together with its waters at 1 mol/L, each in the continuum. The etchant's waters are arranged as in a further search, for forms with fewer hydrogen bonds, whose softer vibrations lower the free energy. ", "cluster": {"centre": "Si2", "centre's_charge": 1.91, "centre's_neighbours": [{"atoms": "Si2–C1", "group": "CH₃, which leaves", "length_ang": 1.829, "bond_order": 0.83, "charge": -0.95}, {"atoms": "Si2–O3", "group": "OH", "length_ang": 1.637, "bond_order": 0.77, "charge": -0.91, "hydrogen_bonds_accepted": 0, "angle_from_the_leaving_atom": 110}, {"atoms": "Si2–O4", "group": "OH", "length_ang": 1.637, "bond_order": 0.77, "charge": -0.91, "hydrogen_bonds_accepted": 0, "angle_from_the_leaving_atom": 110}, {"atoms": "Si2–F5", "group": "F", "length_ang": 1.627, "bond_order": 0.61, "charge": -0.6, "hydrogen_bonds_accepted": 0, "angle_from_the_leaving_atom": 110}], "highest_filled_eV": -11.756, "lowest_empty_eV": 0.713}, "etchant_with_its_waters": {"molecules": "H₂NO⁻ + 3 H₂O", "highest_filled_eV": -8.154, "imaginary_modes_counted_as_real_per_cm": ["20i"]}}, "mechanism": "associative: the centre takes a new group, and the bond breaks afterwards", "lowest_path_found": [{"point": "the reactants' complex", "molecules": "SiCH₄O₂F⁻ + H₃NO + 3 H₂O", "free_energy_at_25_C_kJ_per_mol": {"ωB97M-V": -21.6, "PBE0-D3(BJ)": -25.7, "r²SCAN-D4": -25.8, "LC-ωPBE-D3(BJ)": -19.6, "CCSD(T)": -22.6, "ωB97M-V in C-PCM": -27.1}, "energy_without_thermal_terms_by_ωB97M-V_kJ_per_mol": -95.6, "centre": "Si2", "centre's_charge": 1.84, "centre's_neighbours": [{"atoms": "Si2–C5", "group": "CH₃, which leaves", "length_ang": 1.85, "bond_order": 0.78, "charge": -0.95}, {"atoms": "Si2–O1", "group": "O", "length_ang": 1.597, "bond_order": 0.92, "charge": -1.04, "hydrogen_bonds_accepted": 3, "angle_from_the_leaving_atom": 116}, {"atoms": "Si2–O3", "group": "OH", "length_ang": 1.65, "bond_order": 0.76, "charge": -0.96, "hydrogen_bonds_accepted": 0, "angle_from_the_leaving_atom": 110}, {"atoms": "Si2–F4", "group": "F", "length_ang": 1.65, "bond_order": 0.57, "charge": -0.61, "hydrogen_bonds_accepted": 0, "angle_from_the_leaving_atom": 105}], "imaginary_modes_counted_as_real_per_cm": ["46i"]}, {"point": "saddle 1", "what": "Between the two ends of its descents, Si2–O6 forms.", "unstable_mode_per_cm": "58i", "that_mode_mostly_changes": ["Si2–O6"], "free_energy_at_25_C_kJ_per_mol": {"ωB97M-V": 21.8, "PBE0-D3(BJ)": 20.5, "r²SCAN-D4": 13.7, "LC-ωPBE-D3(BJ)": 26.4, "CCSD(T)": 24.4, "ωB97M-V in C-PCM": 19.0}, "energy_without_thermal_terms_by_ωB97M-V_kJ_per_mol": -48.1, "centre": "Si2", "centre's_charge": 1.86, "centre's_neighbours": [{"atoms": "Si2–C5", "group": "CH₃, which leaves", "length_ang": 1.853, "bond_order": 0.78, "charge": -0.95}, {"atoms": "Si2–O1", "group": "OH", "length_ang": 1.641, "bond_order": 0.77, "charge": -0.94, "hydrogen_bonds_accepted": 0, "angle_from_the_leaving_atom": 116}, {"atoms": "Si2–O3", "group": "OH", "length_ang": 1.638, "bond_order": 0.79, "charge": -0.96, "hydrogen_bonds_accepted": 0, "angle_from_the_leaving_atom": 120}, {"atoms": "Si2–F4", "group": "F", "length_ang": 1.656, "bond_order": 0.56, "charge": -0.63, "hydrogen_bonds_accepted": 0, "angle_from_the_leaving_atom": 102}, {"atoms": "Si2–O6", "group": "O(N)", "length_ang": 2.655, "bond_order": 0.12, "charge": -0.64, "hydrogen_bonds_accepted": 2, "angle_from_the_leaving_atom": 80}]}, {"point": "intermediate 1", "what": "an adduct", "molecules": "SiCH₇NO₃F⁻ + 3 H₂O", "free_energy_at_25_C_kJ_per_mol": {"ωB97M-V": -7.1, "PBE0-D3(BJ)": 0.0, "r²SCAN-D4": -4.4, "LC-ωPBE-D3(BJ)": -0.6, "CCSD(T)": -4.9, "ωB97M-V in C-PCM": -10.4}, "energy_without_thermal_terms_by_ωB97M-V_kJ_per_mol": -90.3, "centre": "Si2", "centre's_charge": 1.81, "centre's_neighbours": [{"atoms": "Si2–C5", "group": "CH₃, which leaves", "length_ang": 1.875, "bond_order": 0.75, "charge": -0.93}, {"atoms": "Si2–O1", "group": "OH", "length_ang": 1.69, "bond_order": 0.7, "charge": -0.92, "hydrogen_bonds_accepted": 0, "angle_from_the_leaving_atom": 122}, {"atoms": "Si2–O3", "group": "OH", "length_ang": 1.702, "bond_order": 0.66, "charge": -0.89, "hydrogen_bonds_accepted": 1, "angle_from_the_leaving_atom": 121}, {"atoms": "Si2–F4", "group": "F", "length_ang": 1.771, "bond_order": 0.45, "charge": -0.68, "hydrogen_bonds_accepted": 0, "angle_from_the_leaving_atom": 91}, {"atoms": "Si2–O6", "group": "O(N)", "length_ang": 1.801, "bond_order": 0.5, "charge": -0.64, "hydrogen_bonds_accepted": 1, "angle_from_the_leaving_atom": 91}]}, {"point": "saddle 2", "what": "Between the two ends of its descents, Si2–O10 forms and H11 moves from O10 to N7.", "unstable_mode_per_cm": "845i", "that_mode_mostly_changes": ["O10–H11", "N7–H11"], "free_energy_at_25_C_kJ_per_mol": {"ωB97M-V": 75.3, "PBE0-D3(BJ)": 82.6, "r²SCAN-D4": 71.3, "LC-ωPBE-D3(BJ)": 80.1, "CCSD(T)": 84.9, "ωB97M-V in C-PCM": 79.1}, "energy_without_thermal_terms_by_ωB97M-V_kJ_per_mol": 1.1, "centre": "Si2", "centre's_charge": 1.75, "centre's_neighbours": [{"atoms": "Si2–C5", "group": "CH₃, which leaves", "length_ang": 1.909, "bond_order": 0.71, "charge": -0.92}, {"atoms": "Si2–O1", "group": "OH", "length_ang": 1.753, "bond_order": 0.59, "charge": -0.97, "hydrogen_bonds_accepted": 0, "angle_from_the_leaving_atom": 99}, {"atoms": "Si2–O3", "group": "OH", "length_ang": 1.756, "bond_order": 0.58, "charge": -0.97, "hydrogen_bonds_accepted": 0, "angle_from_the_leaving_atom": 100}, {"atoms": "Si2–F4", "group": "F", "length_ang": 1.772, "bond_order": 0.44, "charge": -0.63, "hydrogen_bonds_accepted": 1, "angle_from_the_leaving_atom": 94}, {"atoms": "Si2–O6", "group": "O(N)", "length_ang": 1.842, "bond_order": 0.51, "charge": -0.66, "hydrogen_bonds_accepted": 0, "angle_from_the_leaving_atom": 91}, {"atoms": "Si2–O10", "group": "OH₂", "length_ang": 2.114, "bond_order": 0.31, "charge": -0.78, "hydrogen_bonds_accepted": 1, "angle_from_the_leaving_atom": 172}], "other_changing_bonds": [{"atoms": "N7–H11", "length_ang": 1.264, "bond_order": 0.45}, {"atoms": "O10–H11", "length_ang": 1.214, "bond_order": 0.41}]}, {"point": "intermediate 2", "what": "an adduct", "molecules": "SiCH₉NO₄F⁻ + 2 H₂O", "free_energy_at_25_C_kJ_per_mol": {"ωB97M-V": 60.4, "PBE0-D3(BJ)": 71.5, "r²SCAN-D4": 62.7, "LC-ωPBE-D3(BJ)": 66.3, "CCSD(T)": 69.1, "ωB97M-V in C-PCM": 62.0}, "energy_without_thermal_terms_by_ωB97M-V_kJ_per_mol": -26.5, "centre": "Si2", "centre's_charge": 1.75, "centre's_neighbours": [{"atoms": "Si2–C5", "group": "CH₃, which leaves", "length_ang": 1.924, "bond_order": 0.7, "charge": -0.9}, {"atoms": "Si2–O1", "group": "OH", "length_ang": 1.836, "bond_order": 0.5, "charge": -0.87, "hydrogen_bonds_accepted": 1, "angle_from_the_leaving_atom": 170}, {"atoms": "Si2–O3", "group": "OH", "length_ang": 1.787, "bond_order": 0.53, "charge": -0.9, "hydrogen_bonds_accepted": 1, "angle_from_the_leaving_atom": 95}, {"atoms": "Si2–F4", "group": "F", "length_ang": 1.774, "bond_order": 0.45, "charge": -0.68, "hydrogen_bonds_accepted": 0, "angle_from_the_leaving_atom": 91}, {"atoms": "Si2–O6", "group": "O(N)", "length_ang": 1.952, "bond_order": 0.41, "charge": -0.66, "hydrogen_bonds_accepted": 0, "angle_from_the_leaving_atom": 85}, {"atoms": "Si2–O10", "group": "OH", "length_ang": 1.776, "bond_order": 0.56, "charge": -0.98, "hydrogen_bonds_accepted": 0, "angle_from_the_leaving_atom": 97}]}, {"point": "saddle 3", "what": "Between the two ends of its descents, Si2–C5 breaks and H11 moves from N7 to C5.", "unstable_mode_per_cm": "1118i", "that_mode_mostly_changes": ["C5–H11", "N7–H11"], "free_energy_at_25_C_kJ_per_mol": {"ωB97M-V": 122.5, "PBE0-D3(BJ)": 124.9, "r²SCAN-D4": 112.7, "LC-ωPBE-D3(BJ)": 128.1, "CCSD(T)": 132.3, "ωB97M-V in C-PCM": 124.5}, "energy_without_thermal_terms_by_ωB97M-V_kJ_per_mol": 51.7, "centre": "Si2", "centre's_charge": 1.8, "centre's_neighbours": [{"atoms": "Si2–C5", "group": "CH₃, which leaves", "length_ang": 2.362, "bond_order": 0.34, "charge": -0.93}, {"atoms": "Si2–O1", "group": "OH", "length_ang": 1.734, "bond_order": 0.61, "charge": -0.96, "hydrogen_bonds_accepted": 0, "angle_from_the_leaving_atom": 179}, {"atoms": "Si2–O3", "group": "OH", "length_ang": 1.768, "bond_order": 0.57, "charge": -0.89, "hydrogen_bonds_accepted": 1, "angle_from_the_leaving_atom": 86}, {"atoms": "Si2–F4", "group": "F", "length_ang": 1.733, "bond_order": 0.48, "charge": -0.66, "hydrogen_bonds_accepted": 0, "angle_from_the_leaving_atom": 86}, {"atoms": "Si2–O6", "group": "O(N)", "length_ang": 1.819, "bond_order": 0.51, "charge": -0.65, "hydrogen_bonds_accepted": 0, "angle_from_the_leaving_atom": 91}, {"atoms": "Si2–O10", "group": "OH", "length_ang": 1.757, "bond_order": 0.57, "charge": -0.89, "hydrogen_bonds_accepted": 1, "angle_from_the_leaving_atom": 86}], "other_changing_bonds": [{"atoms": "C5–H11", "length_ang": 1.443, "bond_order": 0.34}, {"atoms": "N7–H11", "length_ang": 1.213, "bond_order": 0.5}]}, {"point": "the products' complex", "molecules": "SiH₅NO₄F⁻ + CH₄ + 2 H₂O", "free_energy_at_25_C_kJ_per_mol": {"ωB97M-V": -104.5, "PBE0-D3(BJ)": -90.5, "r²SCAN-D4": -103.2, "LC-ωPBE-D3(BJ)": -96.4, "CCSD(T)": -106.1, "ωB97M-V in C-PCM": -108.4}, "energy_without_thermal_terms_by_ωB97M-V_kJ_per_mol": -179.2, "centre": "Si2", "centre's_charge": 1.9, "centre's_neighbours": [{"atoms": "Si2–C5", "group": "CH₄, which leaves", "length_ang": 4.225, "bond_order": 0, "charge": -0.67}, {"atoms": "Si2–O1", "group": "OH", "length_ang": 1.682, "bond_order": 0.69, "charge": -0.93, "hydrogen_bonds_accepted": 0}, {"atoms": "Si2–O3", "group": "OH", "length_ang": 1.674, "bond_order": 0.71, "charge": -0.95, "hydrogen_bonds_accepted": 0}, {"atoms": "Si2–F4", "group": "F", "length_ang": 1.716, "bond_order": 0.48, "charge": -0.66, "hydrogen_bonds_accepted": 0}, {"atoms": "Si2–O6", "group": "O(N)", "length_ang": 1.811, "bond_order": 0.49, "charge": -0.65, "hydrogen_bonds_accepted": 1}, {"atoms": "Si2–O10", "group": "OH", "length_ang": 1.691, "bond_order": 0.66, "charge": -0.89, "hydrogen_bonds_accepted": 1}]}], "barrier": {"at_25_C_kJ_per_mol": {"ωB97M-V": 144.1, "PBE0-D3(BJ)": 150.6, "r²SCAN-D4": 138.5, "LC-ωPBE-D3(BJ)": 147.7, "CCSD(T)": 154.9, "ωB97M-V in C-PCM": 151.6}, "range_over_the_methods_kJ_per_mol": 16.4, "that_range_as_percent_of_ωB97M-V's_barrier": 11, "by_ωB97M-V_it_runs": "from the reactants' complex to saddle 3", "its_parts_by_ωB97M-V_kJ_per_mol": {"energy_in_a_vacuum": 185.5, "the_continuum": -38.2, "zero_point_energy": -9.9, "thermal_enthalpy": -2.8, "minus_T_times_entropy": 9.5}, "the_same_rise_by_the_structures'_B3LYP-D4_kJ_per_mol": 178.8}, "rates": [{"celsius": 25, "barrier_by_ωB97M-V_kJ_per_mol": 144.1, "log10_of_the_rate_per_second_with_1_mol_per_L_of_etchant": {"ωB97M-V": -12.5, "PBE0-D3(BJ)": -13.6, "r²SCAN-D4": -11.5, "LC-ωPBE-D3(BJ)": -13.1, "CCSD(T)": -14.3, "ωB97M-V in C-PCM": -13.8}, "log10_of_the_dilute_rate_constant_from_the_separate_reactants_by_ωB97M-V_L_per_mol_s": -8.7}, {"celsius": 80, "barrier_by_ωB97M-V_kJ_per_mol": 145.0, "log10_of_the_rate_per_second_with_1_mol_per_L_of_etchant": {"ωB97M-V": -8.6, "PBE0-D3(BJ)": -9.6, "r²SCAN-D4": -7.8, "LC-ωPBE-D3(BJ)": -9.1, "CCSD(T)": -10.2, "ωB97M-V in C-PCM": -9.7}}], "another_path": {"mechanism": "associative: the centre takes a new group, and the bond breaks afterwards", "points": ["the reactants' complex", {"point": "saddle 4", "what": "Between the two ends of its descents, Si2–O6 forms.", "unstable_mode_per_cm": "144i", "that_mode_mostly_changes": ["Si2–O6"], "free_energy_at_25_C_kJ_per_mol": {"ωB97M-V": 38.3, "PBE0-D3(BJ)": 41.4, "r²SCAN-D4": 36.8, "LC-ωPBE-D3(BJ)": 42.5, "CCSD(T)": 43.8, "ωB97M-V in C-PCM": 40.5}, "energy_without_thermal_terms_by_ωB97M-V_kJ_per_mol": -34.1, "centre": "Si2", "centre's_charge": 1.8, "centre's_neighbours": [{"atoms": "Si2–C5", "group": "CH₃, which leaves", "length_ang": 1.863, "bond_order": 0.77, "charge": -0.93}, {"atoms": "Si2–O1", "group": "O", "length_ang": 1.605, "bond_order": 0.9, "charge": -1.03, "hydrogen_bonds_accepted": 3, "angle_from_the_leaving_atom": 120}, {"atoms": "Si2–O3", "group": "OH", "length_ang": 1.686, "bond_order": 0.69, "charge": -0.91, "hydrogen_bonds_accepted": 0, "angle_from_the_leaving_atom": 118}, {"atoms": "Si2–F4", "group": "F", "length_ang": 1.704, "bond_order": 0.51, "charge": -0.65, "hydrogen_bonds_accepted": 0, "angle_from_the_leaving_atom": 98}, {"atoms": "Si2–O6", "group": "O(N)", "length_ang": 2.361, "bond_order": 0.2, "charge": -0.75, "hydrogen_bonds_accepted": 0, "angle_from_the_leaving_atom": 81}]}, {"point": "intermediate 3", "what": "an adduct", "molecules": "SiCH₇NO₃F⁻ + 3 H₂O", "free_energy_at_25_C_kJ_per_mol": {"ωB97M-V": 28.5, "PBE0-D3(BJ)": 30.1, "r²SCAN-D4": 24.2, "LC-ωPBE-D3(BJ)": 29.6, "CCSD(T)": 34.3, "ωB97M-V in C-PCM": 28.6}, "energy_without_thermal_terms_by_ωB97M-V_kJ_per_mol": -45.1, "centre": "Si2", "centre's_charge": 1.77, "centre's_neighbours": [{"atoms": "Si2–C5", "group": "CH₃, which leaves", "length_ang": 1.879, "bond_order": 0.75, "charge": -0.93}, {"atoms": "Si2–O1", "group": "O", "length_ang": 1.627, "bond_order": 0.85, "charge": -1.02, "hydrogen_bonds_accepted": 3, "angle_from_the_leaving_atom": 121}, {"atoms": "Si2–O3", "group": "OH", "length_ang": 1.707, "bond_order": 0.67, "charge": -0.93, "hydrogen_bonds_accepted": 0, "angle_from_the_leaving_atom": 122}, {"atoms": "Si2–F4", "group": "F", "length_ang": 1.765, "bond_order": 0.45, "charge": -0.68, "hydrogen_bonds_accepted": 0, "angle_from_the_leaving_atom": 92}, {"atoms": "Si2–O6", "group": "O(N)", "length_ang": 1.951, "bond_order": 0.39, "charge": -0.67, "hydrogen_bonds_accepted": 0, "angle_from_the_leaving_atom": 86}], "imaginary_modes_counted_as_real_per_cm": ["7i"]}, {"point": "saddle 5", "what": "Between the two ends of its descents, Si2–C5 breaks and H11 moves from N7 to C5.", "unstable_mode_per_cm": "699i", "that_mode_mostly_changes": ["C5–H11", "N7–H11"], "free_energy_at_25_C_kJ_per_mol": {"ωB97M-V": 131.1, "PBE0-D3(BJ)": 122.9, "r²SCAN-D4": 114.3, "LC-ωPBE-D3(BJ)": 135.5, "CCSD(T)": 137.0, "ωB97M-V in C-PCM": 130.8}, "energy_without_thermal_terms_by_ωB97M-V_kJ_per_mol": 63.8, "centre": "Si2", "centre's_charge": 1.82, "centre's_neighbours": [{"atoms": "Si2–C5", "group": "CH₃, which leaves", "length_ang": 2.456, "bond_order": 0.31, "charge": -0.97}, {"atoms": "Si2–O1", "group": "O", "length_ang": 1.594, "bond_order": 0.94, "charge": -1.08, "hydrogen_bonds_accepted": 2, "angle_from_the_leaving_atom": 89}, {"atoms": "Si2–O3", "group": "OH", "length_ang": 1.677, "bond_order": 0.7, "charge": -0.92, "hydrogen_bonds_accepted": 0, "angle_from_the_leaving_atom": 84}, {"atoms": "Si2–F4", "group": "F", "length_ang": 1.689, "bond_order": 0.51, "charge": -0.65, "hydrogen_bonds_accepted": 0, "angle_from_the_leaving_atom": 171}, {"atoms": "Si2–O6", "group": "O(N)", "length_ang": 1.746, "bond_order": 0.6, "charge": -0.63, "hydrogen_bonds_accepted": 0, "angle_from_the_leaving_atom": 90}], "other_changing_bonds": [{"atoms": "C5–H11", "length_ang": 1.522, "bond_order": 0.3}, {"atoms": "N7–H11", "length_ang": 1.169, "bond_order": 0.56}], "other_imaginary_modes_counted_as_real_per_cm": ["25i"]}, "the products' complex"], "barrier_at_25_C_kJ_per_mol": {"ωB97M-V": 152.7, "PBE0-D3(BJ)": 148.6, "r²SCAN-D4": 140.1, "LC-ωPBE-D3(BJ)": 155.1, "CCSD(T)": 159.6, "ωB97M-V in C-PCM": 157.9}}, "net_reaction": {"about": "That bond's reaction with the neutral reagent, between separate molecules in the continuum with no explicit water, each at 1 mol/L but for water, which is pure. Against eight measured equilibria, ωB97M-V's net reactions are 28 kJ/mol (109%) too favourable for the four in which HF replaces a borate's OH, and 6 (47%) off on average for the rest.", "smiles": "C[Si](O)(O)F + NO >> C + NO[Si](O)(O)F", "free_energy_at_25_C_kJ_per_mol": {"ωB97M-V": -78.4, "PBE0-D3(BJ)": -71.8, "r²SCAN-D4": -84.2, "LC-ωPBE-D3(BJ)": -71.4, "CCSD(T)": -81.9, "ωB97M-V in C-PCM": -84.3}, "energy_without_thermal_terms_by_ωB97M-V_kJ_per_mol": -80.7}, "other_saddles_or_held_points": {"about": "These are the structures' own B3LYP-D4 energies, with no thermal terms, above the reactants' complex. None is on the paths above.", "list": [{"between": ["the reactants' complex", "an adduct"], "is_a_saddle": true, "energy_kJ_per_mol": 148.0, "changing_bonds_ang": ["Si–O 1.86", "O–H 1.16", "O–H 1.27", "O–H 1.14", "O–H 1.31"]}]}, "starts_in_the_search": 8233, "doubts": ["Some of these results are doubtful; see the notes after them."], "series": ["Si–CH₃, with OH or F on the centre, in which what changes is the number of F groups on the centre", "Si(OH)₂F–CH₃ with each etchant"], "structures_ang": {"the separate cluster": ["C 1.199 0.832 0.061", "Si -0.300 -0.211 0.174", "O -0.021 -1.671 -0.510", "O -1.580 0.573 -0.477", "F -0.668 -0.489 1.735", "H 2.050 0.339 0.557", "H 1.465 1.008 -0.993", "H 1.029 1.806 0.545", "H -0.723 -2.337 -0.564", "H -2.451 0.149 -0.529"], "the reactants' complex": ["O -0.352 -0.410 -0.126", "Si 0.876 -0.614 -1.126", "O 2.235 0.155 -0.591", "F 0.509 0.117 -2.559", "C 1.281 -2.363 -1.576", "O 0.157 1.175 1.876", "N 1.448 1.688 1.547", "O -2.503 0.936 -0.904", "O -1.971 2.846 1.084", "O -1.594 -2.518 0.923", "H -2.344 1.247 -1.808", "H 2.061 0.778 0.178", "H 0.419 -2.854 -2.054", "H 1.547 -2.940 -0.675", "H 2.133 -2.408 -2.274", "H 1.329 2.695 1.390", "H -1.103 -1.738 0.533", "H -1.682 0.411 -0.663", "H -0.060 0.529 1.123", "H -1.208 2.359 1.464", "H -2.244 2.263 0.340", "H -0.947 -2.952 1.498", "H 2.011 1.598 2.399"], "saddle 1": ["O -0.392 0.662 -2.203", "Si -1.552 -0.119 -1.345", "O -2.387 0.800 -0.277", "F -2.699 -0.233 -2.534", "C -1.208 -1.899 -0.961", "O 0.081 0.174 0.727", "N -0.426 1.365 1.324", "O 2.136 1.492 -1.562", "O 2.609 0.185 0.751", "O -0.541 -1.724 2.409", "H 0.493 0.894 -1.830", "H -1.791 1.180 0.459", "H -0.180 -2.043 -0.601", "H -1.897 -2.272 -0.187", "H -1.351 -2.511 -1.866", "H -0.377 1.267 2.345", "H 0.207 2.138 1.086", "H 2.732 1.179 -2.259", "H 2.444 1.042 -0.731", "H 1.569 0.165 0.805", "H 2.903 0.736 1.492", "H -0.070 -1.479 3.218", "H -0.301 -1.000 1.740"], "intermediate 1": ["O -0.668 1.654 2.134", "Si -1.227 0.846 0.758", "O -0.851 1.525 -0.757", "F -2.703 1.825 0.793", "C -2.226 -0.737 0.876", "O 0.309 -0.090 0.690", "N 1.540 0.610 0.522", "O 3.382 -1.281 -0.255", "O -0.023 -0.229 -2.761", "O 0.742 -2.227 -0.879", "H -1.275 2.345 2.434", "H -1.501 2.179 -1.052", "H -1.610 -1.644 0.954", "H -2.868 -0.834 -0.016", "H -2.898 -0.696 1.749", "H -0.321 0.419 -2.083", "H 1.698 1.142 1.384", "H 3.878 -0.913 -1.001", "H 2.772 -0.537 0.044", "H 1.389 1.310 -0.213", "H 0.270 -0.997 -2.225", "H 1.718 -2.169 -0.841", "H 0.473 -1.502 -0.253"], "saddle 2": ["O -2.210 -0.672 0.772", "Si -0.670 0.148 0.936", "O -0.176 -0.984 2.185", "F -0.973 1.003 -0.586", "C -1.232 1.620 2.014", "O 1.054 0.794 0.894", "N 2.032 -0.060 0.346", "O 0.281 -1.347 -3.111", "O 0.803 1.394 -2.593", "O 0.113 -1.274 -0.418", "H 1.241 -0.899 -0.174", "H -0.887 -1.608 2.386", "H -2.061 2.171 1.538", "H -1.597 1.268 2.993", "H -0.427 2.347 2.210", "H 0.203 1.350 -1.817", "H 2.639 -0.414 1.094", "H 1.020 -1.938 -3.318", "H -2.717 -0.320 0.029", "H 0.016 -2.143 -0.001", "H 0.187 -1.389 -2.121", "H 2.608 0.474 -0.313", "H 0.753 0.480 -2.943"], "intermediate 2": ["O -0.951 0.112 -1.324", "Si 0.592 -0.487 -0.529", "O 0.526 0.972 0.501", "F 0.455 -1.884 -1.613", "C 2.013 -1.337 0.451", "O -0.580 -1.410 0.730", "N -1.837 -0.836 0.908", "O -0.777 1.052 2.789", "O -0.957 2.717 -1.823", "O 1.612 0.360 -1.710", "H -2.043 -0.304 0.031", "H 0.240 1.754 0.005", "H 2.329 -0.740 1.324", "H 2.903 -1.472 -0.188", "H 1.733 -2.335 0.826", "H -0.162 2.894 -2.346", "H -1.814 -0.184 1.719", "H -0.204 1.040 1.961", "H -1.145 -0.434 -2.098", "H 1.830 -0.232 -2.442", "H -0.256 0.591 3.463", "H -2.548 -1.562 1.064", "H -0.961 1.724 -1.699"], "saddle 3": ["O 0.017 0.380 2.747", "Si 0.352 0.498 1.051", "O -0.793 1.814 0.764", "F 1.626 1.657 1.240", "C 0.809 0.634 -1.263", "O -0.968 -0.714 0.738", "N -1.008 -1.162 -0.581", "O -2.754 1.591 -1.051", "O 0.995 -3.260 0.182", "O 1.531 -0.803 1.093", "H -0.178 -0.385 -1.004", "H -0.346 2.670 0.708", "H 0.147 1.145 -1.987", "H 1.504 1.403 -0.900", "H 1.433 -0.091 -1.819", "H 2.438 -0.481 1.005", "H -0.708 -2.146 -0.624", "H -2.312 1.375 -1.885", "H -0.652 1.026 3.009", "H 1.252 -2.354 0.511", "H -2.010 1.670 -0.392", "H -1.951 -1.044 -0.967", "H 1.576 -3.423 -0.576"], "the products' complex": ["O -1.055 1.335 2.559", "Si -0.118 1.266 1.164", "O -0.269 2.330 -0.119", "F 1.003 2.328 1.913", "C 2.057 0.625 -2.402", "O -1.358 0.146 0.466", "N -1.427 0.099 -0.961", "O -1.916 -2.337 1.254", "O 0.684 -2.501 0.059", "O 1.052 0.051 1.043", "H 1.207 1.218 -2.769", "H -0.752 1.860 -0.835", "H 2.787 0.486 -3.211", "H 2.531 1.154 -1.562", "H 1.695 -0.353 -2.056", "H 0.882 -1.588 0.372", "H -0.875 -0.713 -1.258", "H -1.733 -1.376 1.055", "H -1.889 0.851 2.471", "H 1.931 0.325 1.343", "H -1.831 -2.416 2.215", "H -2.402 -0.125 -1.177", "H -0.205 -2.662 0.436"], "saddle 4": ["O -0.445 -0.646 0.359", "Si -0.649 0.746 -0.414", "O -0.275 0.787 -2.057", "F -2.335 0.739 -0.664", "C -0.549 2.347 0.535", "O 1.695 1.028 -0.388", "N 2.277 0.211 -1.350", "O 0.114 -0.486 2.943", "O -2.390 -2.402 0.555", "O 1.585 -2.209 -0.056", "H 1.716 0.254 -2.218", "H -1.032 0.594 -2.630", "H -0.567 3.206 -0.156", "H -1.420 2.441 1.204", "H 0.365 2.416 1.141", "H 3.242 0.499 -1.565", "H 2.280 -0.785 -1.031", "H -0.648 -0.052 3.353", "H -0.110 -0.521 1.965", "H -3.226 -1.914 0.540", "H -1.678 -1.694 0.464", "H 1.285 -2.926 -0.634", "H 0.765 -1.631 0.104"], "intermediate 3": ["O -0.491 -0.163 -0.556", "Si -0.013 -0.117 0.997", "O -0.040 1.408 1.763", "F -1.604 -0.465 1.678", "C 0.730 -1.628 1.832", "O 1.827 0.369 0.562", "N 1.968 1.635 -0.006", "O -2.790 0.958 -1.147", "O 0.801 0.960 -2.450", "O -1.217 -2.497 -1.519", "H 2.948 1.939 0.060", "H -0.918 1.628 2.104", "H 1.730 -1.890 1.455", "H 0.067 -2.497 1.699", "H 0.816 -1.451 2.918", "H 0.273 0.448 -1.729", "H 1.677 1.608 -1.015", "H -1.921 0.517 -0.877", "H -0.950 -1.603 -1.132", "H -2.156 -2.402 -1.732", "H -3.437 0.641 -0.501", "H 1.373 2.309 0.506", "H 1.328 0.292 -2.912"], "saddle 5": ["O -0.845 1.144 0.439", "Si -0.773 -0.284 1.144", "O -2.115 -1.095 1.741", "F -0.321 0.165 2.708", "C -1.447 -1.306 -0.985", "O 0.726 -1.176 1.081", "N 1.027 -1.823 -0.117", "O -0.390 3.361 1.748", "O 2.760 0.039 -1.387", "O 0.588 1.626 -1.655", "H -0.013 -1.676 -0.631", "H -2.622 -1.566 1.066", "H -1.067 -1.049 -1.993", "H -2.318 -0.649 -0.836", "H -1.829 -2.345 -1.029", "H 1.284 -2.797 0.078", "H 1.793 -1.307 -0.599", "H -0.034 3.124 2.616", "H -0.558 2.475 1.287", "H 3.358 0.452 -0.746", "H 2.005 0.681 -1.486", "H 0.009 1.433 -0.834", "H 0.784 2.573 -1.611"]}, "notes_on_the_results": {"doubts": ["The structures' own method gives a barrier 35 kJ/mol higher, so ωB97M-V's own saddle may lie elsewhere."]}, "run_times": ["search by a learned potential (OrbMol-v2) plus a model of solvation, 2 runs (13 to 23 atoms): 217 to 1,024 s each on 16 vCPUs (AMD EPYC, Intel Xeon).", "convergence of saddles, with the descents to their ends, by B3LYP-D4 in C-PCM water, in PySCF, 10 runs (23 atoms): 74 to 805 s each on 8 vCPUs (AMD EPYC, Intel Xeon).", "relaxation of the lowest candidates by B3LYP-D4 in C-PCM water, in PySCF, 6 runs (23 atoms): 46 to 365 s each on 8 vCPUs (AMD EPYC, Intel Xeon).", "vibrations by B3LYP-D4 in C-PCM water, in PySCF, 10 runs (23 atoms): 355 to 587 s each on 16 vCPUs (AMD EPYC, Intel Xeon).", "def2-TZVPD single points in PySCF, in four functionals in SMD water, and in ωB97M-V also in C-PCM and a vacuum, 18 runs (5 to 23 atoms): 22 to 879 s each on 4 vCPUs (AMD EPYC, Intel Xeon).", "search by a learned potential (OrbMol-v2) plus a model of solvation, 4 runs (5 to 10 atoms): 12 to 195 s each on 4 vCPUs (AMD EPYC).", "relaxation of the lowest candidates by B3LYP-D4 in C-PCM water, in PySCF, 5 runs (5 to 13 atoms): 18 to 147 s each on 4 vCPUs (AMD EPYC).", "vibrations by B3LYP-D4 in C-PCM water, in PySCF, 5 runs (5 to 13 atoms): 10 to 181 s each on 4 vCPUs (AMD EPYC, Intel Xeon)."]}